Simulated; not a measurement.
{"formula": "FeSi", "space_group": "P2_13", "property": "sound speeds, the Debye temperature, and rough estimates of the thermal conductivity", "method": {"name": "Christoffel's equation for sound, starting from the crystal as relaxed in PBE+D3", "program": "dft", "run_in": "PBE+D3", "by_quantity": ["Debye temperature, longitudinal speed of sound, transverse speed of sound: PBE+D3, from the elastic constants"], "in_general": "The elastic constants, from strained cells in the ground state's own method, give the speeds and the Debye temperature. Cahill's model gives the conductivity of a glass, and Slack's formula a rough one for the crystal, with no scattering calculated and the anharmonicity guessed from Poisson's ratio. In our test on 51 measured crystals, with r²SCAN's elastic constants, Slack's was typically off by a factor of 2.6, either way. The ground state's own program gives the stresses. Our own scripts fit the elastic constants to them, and apply the published formulas."}, "values": {"longitudinal_sound_speed_of_a_polycrystal_in_km/s": 8.27, "shear_sound_speed_of_a_polycrystal_in_km/s": 4.9, "Debye_mean_of_the_sound_speeds_in_km/s": 5.42, "highest_sound_speed_in_any_direction_in_km/s": 8.41, "lowest_sound_speed_in_any_direction_in_km/s": 4.66, "acoustic_impedance_of_a_polycrystal_in_MRayl": 54.1, "Debye_temperature_from_the_elastic_constants_in_K": 734, "least_lattice_thermal_conductivity_at_300_K_by_Cahill's_model_in_W/(m_K)": 1.51, "lattice_thermal_conductivity_at_300_K_by_Slack's_formula_in_W/(m_K)": 49.7}, "structure": {"cell": {"a": 4.401}, "sites": [["Fe", "4a", 0.1126, 0.1126, 0.1126], ["Si", "4a", 0.4087, 0.4087, 0.4087]], "relaxed_in": "PBE+D3", "starting_structure": "a calculated one from the Materials Project"}, "notes_on_the_results": {"notes": ["Sound, from the elastic constants by the DFT code's PBE+D3: in a polycrystal 8.27 km/s lengthwise and 4.90 in shear, from a bulk modulus of 238 GPa, a shear modulus of 157 GPa and a density of 6.54 g/cm³. Its acoustic impedance is 54.1 MRayl.", "The three waves' speeds in km/s are 8.08, 5.07 and 5.07 along a. Over all directions they range from 4.66 to 8.41.", "Debye temperature: 734 K, from a mean speed of 5.42 km/s, which is over the single crystal's directions and weights the slowest waves most.", "Cahill's model gives 1.51 W/(m K) at 300 K for the conductivity that its lattice would have as a glass, which is roughly the least that it could have.", "Slack's formula gives 50 W/(m K) at 300 K, for 8 atoms in the primitive cell and a Grüneisen parameter of 1.41, which is only guessed from Poisson's ratio, 0.23. No scattering of phonons was calculated."]}, "run_times": {"this_calculation": ["PBE+D3 relaxation in a fixed cell for the elastic constants, 2 runs (8 atoms, 15×15×15 k-mesh): 71 s (4 steps) and 3.6 min (5 steps) on 16 vCPUs (Intel Xeon)."]}}